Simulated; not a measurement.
{"property": "migration barrier of a dopant or an impurity", "host": "Si", "host_structure": "diamond-cubic", "guest": "Ag", "defect": "interstitial Ag", "charge": 1, "unpaired_electrons": 0, "choice_of_charge": "A rough first look in r²SCAN tried the charges +2, +1 and 0, and set aside +2 and 0, for which it had no lowest form that held its carriers. This one was taken as the only one left. It needn't be the stable one at a given Fermi level.", "definition": "The highest point of the lowest path that was found on which the guest can travel without end in at least one direction, counted from the defect's lowest form (a form is a relaxed local minimum), at a fixed charge and spin. As for diffusion in equilibrium, the path needn't pass through that form, though a guest that starts there has to get out of it first. The guest may take a host atom's site while that atom stays beside it (within 3.3 Å for the lowest form, unless the path has a lower one, and about 4.7 Å on the way, or 0.3 Å more in the larger cell). It leaves out the energy to form the defect, and any trapping at others.", "method": "Plane-wave PAW DFT in our DFT code, on the host's r²SCAN lattice, with the supercell fixed and all atoms free. Forms were relaxed from many starts and joined by climbing-image elastic bands, in r²SCAN at 420 eV, in 64 sites with 2×2×2 k-points. The search then went on from its low forms and hops in 216 sites with one mean-value k-point. In all it took 32 relaxations and 9 bands in r²SCAN. r²SCAN's barrier is from single points on the deciding structures, at 520 eV with 2×2×2 k-points. HSE06's adds to each of those the change from r²SCAN to HSE06 in the 64-site cell, where both relaxed the forms and the bands. HSE06 had no search of its own. The barrier has no spin polarisation. Single points at 420 eV, with the searches' k-points, then tested the lowest form and the highest saddle against r²SCAN's triplet and, if that lay under 2.5 eV above, against a start with opposite spins. Warnings about magnetism can come from those. A charged cell has a uniform background, and no correction, which would nearly cancel in a barrier. There is no zero-point, thermal, spin–orbit or added dispersion term.", "known_errors": "Against measured barriers of interstitials, r²SCAN missed 13 in covalent semiconductors, mostly silicon, by 0.11 eV on average (at worst 0.75 too low); 5 of H, Li and He in TiO₂, SnO₂ and In₂O₃ by 0.42 eV on average (at worst 1.15 too low); and 10 loosely measured ones, most in nitrides, by 0.43 eV on average (at worst 1.15 too low). HSE06 did about as well. None was of a halogen or in HfO₂, ZrO₂ or Al₂O₃, and a measured barrier can include trapping or be along a harder direction. The search can miss a lower form or path. A second one, with other random starts and twice the effort, moved 3 of 97 barriers by over 0.1 eV. VASP, on the same structures, came within 0.02 eV of 18 r²SCAN barriers of closed-shell defects in hosts with a gap, on average, and 0.11 at worst.", "migration_barrier_eV": {"r2SCAN": 0.36, "HSE06": 0.41}, "r2SCAN_barrier_is_for_travel": "in all three dimensions", "directions": {"about": "These are r²SCAN's as relaxed, and those by extent count from form A. Directions and planes are in the conventional cell, and stand for their equivalents, which together may span more dimensions than one path does. All but the lowest had a lighter search, and so are upper bounds.", "r2SCAN_barriers_by_extent_of_travel_eV": {"in all three dimensions": 0.38}}, "path": {"about": "Structures and energies here are r²SCAN's as relaxed, before the final single points, and energies count from form A. A letter stands for all of a form's copies by symmetry, and a hop may be taken either way. Up to five of the lowest forms are listed, with those on the path. Other atoms than those named may lie well off their sites.", "forms": {"A": {"r2SCAN_energy_eV": 0.0, "is": "Ag between the sites. Nearest to the guest are 4 Si at 2.49 to 2.50 Å and 6 Si at 2.77 to 2.79 Å."}}, "hops": [{"hop": 1, "between": ["A", "A"], "largest_moves": "Ag by 2.4 Å", "r2SCAN_energies_along_it_eV": [0.0, 0.2, 0.38, 0.3, 0.09, 0.0], "is_the_highest": true}], "a_sequence_of_hops_that_repeats": [1], "at_the_highest_saddle": "Nearest to the guest are 6 Si at 2.44 Å."}, "r2SCAN_as_relaxed_by_sites_in_the_supercell_eV": {"64": 0.36, "216": 0.38, "64, for the larger cell's form and saddle": 0.36}, "structures": {"about": "The cells are the host's r²SCAN ones. The atoms are those within 4.5 Å of the guest, in Å from it, as r²SCAN relaxed them. The saddle needn't lie beside the lowest form.", "space_group": "Fd-3m (227)", "conventional_cell_ang": [[5.444, 0.0, 0.0], [0.0, 5.444, 0.0], [0.0, 0.0, 5.444]], "supercell_ang": [[0.0, -16.332, 0.0], [-16.332, 0.0, 0.0], [0.0, 0.0, -16.332]], "lowest_form": ["Ag 0.00 0.00 0.00", "Si -1.44 1.44 -1.44", "Si -1.43 -1.45 1.45", "Si 1.45 -1.45 -1.43", "Si 1.45 1.43 1.45", "Si -2.77 0.00 0.01", "Si 0.01 -0.01 -2.77", "Si 0.01 2.77 0.01", "Si 0.01 -2.79 0.01", "Si 2.79 -0.01 0.01", "Si 0.01 -0.01 2.79"], "highest_saddle": ["Ag 0.00 0.00 0.00", "Si 0.75 -0.75 -2.20", "Si 2.20 0.75 -0.75", "Si -2.20 -0.75 0.75", "Si -0.75 0.75 2.20", "Si 0.75 2.20 0.75", "Si -0.75 -2.20 -0.75", "Si 2.02 -2.02 2.02", "Si -2.02 2.02 -2.02", "Si 0.68 -0.68 3.44", "Si 0.68 -3.44 0.68", "Si 3.44 -0.68 0.68", "Si -0.68 3.44 -0.68", "Si -0.68 0.68 -3.44", "Si -3.44 0.68 -0.68"]}, "warnings_in_any_run_including_those_set_aside": {"cutoff_below_recommended": "The cutoff of 420 eV is below the recommended 500 eV.", "lost_moment": "An atom or the cell lost its initial magnetic moment.", "no_starting_moments": "The calculation may have missed a lower-energy magnetic state."}, "run_times": ["a first look at one charge, with several r²SCAN relaxations side by side, in our DFT code (65 atoms): 230 s on 16 vCPUs (AMD EPYC).", "a stretch of the search, which is many r²SCAN relaxations and elastic bands, in our DFT code, 2 runs (65 to 217 atoms): 840 to 1,238 s each on 16 vCPUs (AMD EPYC).", "r²SCAN single point, in our DFT code, 2 runs (65 atoms): 27 s each on 16 vCPUs (AMD EPYC).", "r²SCAN single point, at the higher cutoff and on the finer mesh, in our DFT code, 2 runs (217 atoms): 149 to 160 s each on 16 vCPUs (AMD EPYC).", "relaxations in r²SCAN and then in HSE06, in our DFT code (65 atoms): 84 s on 16 vCPUs (AMD EPYC).", "elastic bands in r²SCAN and then in HSE06, with their ends' relaxations, in our DFT code (65 atoms): 306 s on 16 vCPUs (AMD EPYC).", "HSE06 single point, in our DFT code (65 atoms): 63 s on 16 vCPUs (AMD EPYC).", "r²SCAN single points that test a closed shell against spin-polarised states, in our DFT code (217 atoms): 384 s on 16 vCPUs (AMD EPYC).", "r²SCAN and HSE06 single points that test a closed shell against spin-polarised states, in our DFT code, 2 runs (65 atoms): 487 to 547 s each on 16 vCPUs (AMD EPYC)."]}